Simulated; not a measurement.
{"formula": "VCo", "space_group": "Pm-3m", "property": "Bader charges", "method": {"name": "r²SCAN, with Bader's analysis of the density", "program": "our DFT code", "known_error": "In our tests on over 100 crystals, our DFT code's and VASP's mean charges of an element differed by 0.01 e in the median, and by about 0.3 e at most, in perchlorates, where our DFT code's match a calculation with all the electrons."}, "notes": ["A Bader charge is not an oxidation state: in a salt it's usually smaller, and in an alloy it also counts how the atoms share the space.", "Our own script averages the atoms' charges, and gives any maximum of the density on a bond between two like atoms of a non-metal or metalloid to those atoms.", "Electrons between the atoms, as in an electride, count as an atom's unless the density has a maximum there.", "The remaining notes are on the crystal's structure and ground state.", "r²SCAN can give a metal moments that are too large, or that the real one lacks, and can choose the wrong order."], "caution": "The crystal's structure or ground state is in some doubt; see the notes after the results.", "values": {"mean_charges_e": {"V": 0.92, "Co": -0.92}, "mean_basin_volumes_Å3": {"V": 10.1, "Co": 14.0}}, "structure": {"cell": {"a": 2.889}, "sites": [["V", "1a", 0, 0, 0], ["Co", "1b", 0.5, 0.5, 0.5]], "relaxed_in": "r²SCAN", "starting_structure": "a calculated one from the Open Quantum Materials Database"}, "ground_state": {"method": "r²SCAN", "program": "our DFT code", "energy_above_hull_meV_per_atom": 0, "magnetic_order": "ferromagnetic"}, "notes_on_the_results": {"notes": ["The remaining notes are on the crystal's structure and ground state.", "The crystal's relaxation moved far from the starting structure.", "The crystal's relaxation began in space group P4/mmm with 2 atoms in the primitive cell, and ended within 0.03 Å of the higher symmetry of space group Pm-3m."]}, "run_times": {"this_property": ["Our DFT code, r²SCAN single point with Bader charges (2 atoms, 8,192 k-points, spin-polarised): 26 s on 4 vCPUs (Intel Xeon)."]}}